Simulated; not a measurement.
{"formula": "Cs2Be2AsP", "space_group": "Cm", "property": "effective masses", "method": {"name": "r²SCAN+rVV10 without spin–orbit coupling or phonons, as the bare bands' conductivity masses, averaged over each edge's carriers at 300 K", "program": "The DFT code and BoltzTraP2 26.3.1", "known_error": "In our tests against HSE06 with spin–orbit coupling, r²SCAN's mean masses were 8% off for the electrons of 12 semiconductors and 13% off for the holes of nine, which were mostly too light."}, "notes": ["A carrier's mass is the harmonic mean over directions.", "The distance to the next band is the least at one k-point, among the states within 0.1 eV of the edge.", "Values are capped at 50 mₑ. A heavier mass is only rough, and the interpolation's noise can make it far too light.", "Coordinates of k are in the reciprocal axes of the conventional cell.", "The remaining notes are on the crystal's structure and ground state.", "The gap in r²SCAN+rVV10 is typically 20 to 30% too narrow, by our tests."], "structure": {"cell": {"a": 13.84, "b": 3.807, "c": 6.566, "beta": 106.97}, "sites": [["Cs", "2a", 0, 0, 0], ["Cs", "2a", 0.1801, 0, 0.6217], ["Be", "2a", 0.3004, 0, 0.2234], ["Be", "2a", 0.869, 0, 0.3783], ["As", "2a", 0.4442, 0, 0.4969], ["P", "2a", 0.7335, 0, 0.1187]], "relaxed_in": "r²SCAN+rVV10", "starting_structure": "a calculated one from the Open Quantum Materials Database"}, "values": {"electron_mass_mₑ": 0.79, "electron_masses_by_direction_mₑ": {"along b": 0.46, "at 15° from the normal to the bc plane": 0.81, "at 15° from c": 2.8}, "electron_density_of_states_mass_mₑ": 2.9, "effective_density_of_conduction_states_at_300_K_per_cm3": 1.3e+20, "conduction_bottom_at": "near k = (0.31, 0.5, 0.16)", "distance_to_the_next_conduction_band_eV": 0.19, "hole_mass_mₑ": 0.48, "hole_masses_by_direction_mₑ": {"along b": 0.16, "at 11° from the normal to the ab plane": 19, "at 11° from a": "over 50"}, "hole_density_of_states_mass_mₑ": 3.5, "effective_density_of_valence_states_at_300_K_per_cm3": 1.6e+20, "valence_top_at": "Γ", "distance_to_the_next_valence_band_eV": 0.33}, "ground_state": {"method": "r²SCAN+rVV10", "program": "dft", "energy_above_hull_meV_per_atom": 1, "magnetic_order": "none"}, "notes_on_the_results": {"notes": ["Holes, whose edge lies at Γ: 0.16 mₑ along b, 19.0 at 11° from the normal to the ab plane and 67 at 11° from a, with a harmonic mean of 0.48. Their density-of-states mass, with all bands and valleys, is 3.49 mₑ. At the edge's own wavevector, the next band lies 0.47 eV lower. Among the states within 0.1 eV of the edge, that vertical distance falls to about 0.33 eV."]}, "run_times": {"this_property": ["r²SCAN+rVV10 single point with band energies, 2 runs (6 atoms, 72 k-points): 7 s (bands at 1 k-point) and 24 s (bands at 104 k-points) on 4 vCPUs.", "r²SCAN+rVV10 single point with band energies, 4 runs (6 atoms, 72 k-points): from 5 s (bands at 320 k-points) to 14 s (bands at 284 k-points) on 16 vCPUs, summing to 31 s.", "BoltzTraP2, band interpolation and Boltzmann transport (6 atoms, 4 bands, 610 irreducible k-points): 8 s on 4 vCPUs (AMD EPYC).", "Together these used 11 vCPU-minutes."]}}